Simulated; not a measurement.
{"formula": "HfMoCu", "space_group": "P4/nmm", "property": "electric field gradients and quadrupole couplings", "method": {"name": "r²SCAN", "program": "dft", "known_error": "In our tests on 74 crystals, 83 quadrupole couplings of various elements lay typically 10% from the measured ones, and within 25% four times in five, though small ones can be far off."}, "notes": ["The gradients are for atoms at rest. Vzz is the tensor's principal value of largest size. A coupling is the size of eQVzz/h, for the isotope's tabulated quadrupole moment Q (Stone, IAEA, INDC(NDS)-0833, 2021).", "Spin–orbit coupling is left out, which can move the gradients at and beside Hf. In our tests it moved some heavy elements' by next to nothing, and Bi's in Bi₂Se₃ by over half."], "caution": "Some of these results are doubtful; see the notes after them.", "values": {"sites": {"Hf": {"Vzz_1e21_V_per_m2": 6.44, "asymmetry": 0.0, "isotope": "177Hf", "quadrupole_coupling_size_MHz": 525, "highest_NQR_line_MHz": 113}, "Mo": {"Vzz_1e21_V_per_m2": 1.74, "asymmetry": 0.0, "isotope": "95Mo", "quadrupole_coupling_size_MHz": 0.923, "highest_NQR_line_MHz": 0.277}, "Cu": {"Vzz_1e21_V_per_m2": 0.28, "asymmetry": 0.0, "Vzz_axis": "along c (towards a neighbouring Hf)", "isotope": "63Cu", "quadrupole_coupling_size_MHz": 1.47, "highest_NQR_line_MHz": 0.736}}}, "structure": {"origin_choice": 2, "cell": {"a": 3.238, "c": 9.218}, "sites": [["Hf", "2c", 0.25, 0.25, 0.2325], ["Mo", "2c", 0.25, 0.25, 0.5804], ["Cu", "2c", 0.25, 0.25, 0.9338]], "relaxed_in": "r²SCAN", "starting_structure": "a calculated one from the Alexandria database"}, "ground_state": {"method": "r²SCAN", "program": "dft", "energy_above_hull_meV_per_atom": 17, "magnetic_order": "none"}, "notes_on_the_results": {"notes": ["At Cu, a coarser mesh of k-points changes the gradient by 7%.", "By Löwdin's projections, Cu's d orbitals hold 9.67 electrons, and dxy + dx²−y² − (dxz + dyz)/2 − dz² is +0.03, with z along the axis of Vzz. These counts move charge from anions to cations, so they compare only between sites with like neighbours, and to about 0.03 electron. A positive imbalance makes Vzz more positive, but uneven p orbitals, which aren't counted, often outweigh it.", "At Hf and Mo, a coarser mesh of k-points may change the gradient by up to a quarter, or by 0.04 × 10²¹ V/m² where it is small."]}, "run_times": {"this_property": ["r²SCAN single point with electric field gradients (6 atoms, 3,888 k-points): 18 s on 16 vCPUs (AMD EPYC).", "r²SCAN single point with electric field gradients (6 atoms, 1,960 k-points): 29 s on 4 vCPUs (AMD EPYC).", "r²SCAN single point (6 atoms, 968 k-points): 22 s on 4 vCPUs (AMD EPYC).", "Together these used 8.2 vCPU-minutes."]}}